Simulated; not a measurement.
{"formula": "In3AlSb4", "space_group": "P-43m", "property": "barrier to an ion's migration", "of": {"ion": "Sb", "charge": -3, "mechanism": "vacancy", "path": "the easiest"}, "method": {"name": "r²SCAN+rVV10 in a supercell, on paths from nudged elastic bands in the learned potential PET-MAD", "program": "The DFT code, with UPET 0.3.1 and ASE 3.30 for the paths", "known_error": "Ions with a charge of over 2, whose supercells err more, weren't tested against measurements, but plain r²SCAN missed 15 measured barriers of other vacancies by 0.12 eV on average."}, "notes": ["The values leave out spin–orbit coupling.", "The remaining notes are on the crystal's structure and ground state.", "Without spin–orbit coupling, a narrow gap in r²SCAN+rVV10 of a compound of Sb, Te, Hg or Tl can be too wide as well as too narrow.", "With spin–orbit coupling a gap in r²SCAN+rVV10 is usually too narrow, so it needn't be nearer the real one than the gap without."], "caution": "Some of these results are doubtful; see the notes after them.", "values": {"barrier_eV": null}, "structure": {"cell": {"a": 6.427}, "sites": [["In", "3c", 0, 0.5, 0.5], ["Al", "1a", 0, 0, 0], ["Sb", "4e", 0.2415, 0.2415, 0.2415]], "relaxed_in": "r²SCAN+rVV10", "starting_structure": "an ordered model of a disordered alloy, made by putting other elements into a structure from the Materials Project or the Crystallography Open Database and relaxing it with the learned potential PET-OMat"}, "ground_state": {"method": "r²SCAN+rVV10", "program": "dft", "energy_above_hull_meV_per_atom": 6, "magnetic_order": "none"}, "notes_on_the_results": {"notes": ["No barrier is given, since with the charge of Sb as a simple ion, the vacancy's supercell has no gap left, so either that isn't its charge or the supercell is too small.", "The search ran in the learned potential PET-MAD, in a supercell of 64 atoms that repeats every 12.9 Å, with the crystal's lattice held. The vacancy is made by removing Sb³⁻, against a uniform background charge. A real vacancy may take a lower charge than that.", "Energies are counted from the vacancy's lowest form, and the potential's values, with the same correction for the cell's size, are in brackets. Those come from structures that the potential relaxed and DFT didn't. The hop calculated in r²SCAN+rVV10 is one of 4.55 Å along ⟨110⟩, with its saddle at 2.06 eV (2.08).", "The potential's own energies, on structures that it relaxed and DFT didn't, give 2.08 eV. Taken as they stand, DFT's give a path in all three directions at 2.06 eV, which includes −0.04 eV for the cell's size, from structures that the potential relaxed and DFT didn't. That figure fails a check, so it may be far off, and doesn't count as a value.", "In the supercell the potential has 2.12 eV for the saddle that limits its own easiest path, and on the same structures, with no atom moved, a second potential, PET-OMat, has 1.55 eV.", "The remaining notes are on the crystal's structure and ground state.", "Another structure of this formula, one built by analogy with a form of In₃GaSb₄, in space group I-42m, lies 5 meV per atom below the crystal."]}, "run_times": {"this_property": ["The learned potential PET-MAD, relaxations and nudged elastic bands for a vacancy's hops (63 atoms, at least 4 paths, minima and saddles relaxed again with 255 atoms): 3.3 min on 16 vCPUs (Intel Xeon).", "The learned potential PET-MAD, finite-difference Hessian to precondition DFT's steps, 2 runs (63 atoms): 39 to 40 s each on 4 vCPUs (Intel Xeon).", "r²SCAN+rVV10 single point, 4 runs (63 atoms, 4 k-points, charged cell): 15 to 26 s each on 16 vCPUs (AMD EPYC), summing to 78 s.", "Together these used 78 vCPU-minutes."]}}